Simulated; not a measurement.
{"formula": "CaHAsO4·H2O", "space_group": "Pbcn", "property": "point defect", "of": {"defect": "interstitial O"}, "method": {"name": "r²SCAN+rVV10 supercell at one k-point, searched from several starting structures in PBEsol, corrected for its size, and set against HSE06's band edges", "program": "VASP 6.6.1, with our DFT code for the band edges and the permittivity, and pydefect 0.10.1 for the correction"}, "notes": ["Charges from +4 to −2 were calculated, in a supercell of 160 atoms whose images lie 10.5 Å apart. There, at one mean-value k-point, away from Γ, VASP relaxed 23 defect structures with PBEsol, and then, with r²SCAN+rVV10, the best at each charge that the defect held. A relaxation stops, often at its first step in the second functional, once it is predicted to gain under 4 meV more in the first or 8 meV in the second, and that gain is counted. One that runs out of steps may have up to 50 meV left. The size correction (after Kumagai and Oba) uses a static permittivity of 6.5 to 8.1 by axis.", "Each charge's spin was chosen at a k-point that splits degenerate levels, and in PBEsol unless another came close there, so a higher one may be the true one. Only its likeliest places were calculated, so a lower one may have been missed. Only the nearest neighbours are listed, so longer bonds may be left out.", "The remaining notes are on the crystal's structure and ground state.", "The gap in r²SCAN+rVV10 is typically 20 to 30% too narrow, by our tests."], "caution": "Some of these results are doubtful; see the notes after them.", "values": {"stable_charges": null, "transition_levels": null, "formation_energy_with_fermi_level_at_valence_band_top_eV": null, "formation_energy_with_fermi_level_in_mid_gap_eV": null}, "structure": {"cell": {"a": 6.877, "b": 7.885, "c": 15.766}, "sites": [["Ca", "8d", 0.1238, 0.1844, 0.0459], ["H", "8d", 0.0841, 0.1254, 0.6498], ["H", "8d", 0.172, 0.0126, 0.2137], ["H", "8d", 0.1857, 0.236, 0.3118], ["As", "8d", 0.1258, 0.4393, 0.8875], ["O", "8d", 0.0438, 0.303, 0.577], ["O", "8d", 0.0448, 0.3677, 0.364], ["O", "8d", 0.1074, 0.0051, 0.6595], ["O", "8d", 0.2037, 0.0626, 0.465], ["O", "8d", 0.2181, 0.3533, 0.7943]], "relaxed_in": "r²SCAN+rVV10", "starting_structure": "a measured one from the Crystallography Open Database"}, "ground_state": {"method": "r²SCAN+rVV10", "program": "our DFT code", "energy_above_hull_meV_per_atom": 5, "magnetic_order": "none"}, "notes_on_the_results": {"notes": ["The band edges are HSE06's, by our DFT code, 6.3 eV apart. Aligned by the mean electrostatic potential, HSE06's valence-band top lies 0.81 eV below r²SCAN+rVV10's, and its conduction-band bottom 0.51 eV above r²SCAN+rVV10's, whose gap is 4.95 eV with the supercell's settings. Unless it is said below, a deep level stays put while those edges move, so its depth changes by that edge's shift.", "The defect's levels aren't settled, since at a charge of +4 and +2 a run didn't finish or didn't settle.", "The study goes on without counting those runs of the defect, so none of the numbers below is settled. That leaves no calculated state at a charge of +4, though one there may be stable. It may lie far lower, so any formation energy below may be far too high, and any charge beyond those that were calculated is a guess. As the Fermi level rises through the gap, the defect's charge goes from +3 to +1, then 0, then −2. (+3/+1) lies 0.93 eV above the valence-band top and 5.34 eV below the conduction-band bottom. It takes more than one electron at once (negative U), and there the charge +2 lies 0.10 eV higher. (+1/0) lies 2.24 eV above the valence-band top and 4.04 eV below the conduction-band bottom. (0/−2) lies 3.51 eV above the valence-band top and 2.77 eV below the conduction-band bottom. It takes more than one electron at once (negative U), and there the charge −1 lies 0.19 eV higher.", "At a charge of −2, it has 2 As at 1.83 to 2.03 Å and 2 Ca at 2.42 to 2.47 Å, and 2 O atoms have moved 0.7 to 0.8 Å away from it. At a charge of 0, it has 1 O at 1.48 Å and 1 As at 1.75 Å, and one O atom has moved 0.7 Å away from it. At a charge of +1, with one unpaired electron and 93% of the atoms' spin on two O, it has 1 O at 1.34 Å and 1 H at 1.53 Å, and one H atom has moved 1.0 Å away from it. At a charge of +3, with one unpaired electron and 77% of the atoms' spin on two O, it has 1 O at 1.22 Å, and 3 H atoms have moved 1.2 to 1.6 Å off their sites.", "Formation energy, not settled: 2.56 eV with the Fermi level in mid-gap (−1.54 eV at the valence-band top and −2.97 eV at the conduction-band bottom), under the conditions of growth that favour the defect most, with a chemical potential, counted from the element at 0 K, of −1.10 eV for O, in equilibrium with O₂ gas at 1000 K and 1 bar. Under the conditions that favour it least, it costs 0.68 eV more. Where the energy is below zero, the defect would form until it had moved the Fermi level. These energies put the crystal 5 meV per atom above its competing phases of other formulas, which is within the functional's error, so it is taken as level with them, which narrows the chemical potentials' range or fixes them.", "At a charge of −2 the defect can capture a hole from the valence-band top, which frees 3.32 eV. Its luminescence isn't settled, since its levels aren't, so these numbers are only for information. The atoms then move, by 6.8 amu^½ Å in mass-weighted distance, and give 1.44 eV to phonons, so the emission peaks at 1.88 eV. Of that relaxation, 0.36 eV is the correction for the cell's size, mostly for the ions' polarisation beyond it. The motion and its forces are only those within the cell. By the forces that set off that motion, the phonons' mean energy is 75 meV, and so the Huang–Rhys factor is 19. That makes the band 0.78 eV wide at half its height in the cold, and 0.82 eV at 300 K. The two states' parabolas cross 0.61 eV up, which is the classical barrier to capture without light. Any error in HSE06's gap passes into these energies. This capture is at the level (−1/−2), 3.32 eV above the valence-band top and 2.96 eV below the conduction-band bottom. That isn't among the levels above, since the state at a charge of −1 misses being stable by 0.19 eV where it comes nearest. In that state, with one unpaired electron and 88% of the atoms' spin on two O, it has 2 As at 1.85 to 2.57 Å, 1 O at 2.08 Å and 3 Ca at 2.34 to 2.72 Å.", "At a charge of +4 and +2 at least one starting structure didn't settle, or rearranged the whole cell, and is left out."], "on_the_method": {"known_error": "This sort of defect wasn't checked systematically, but donors' levels deeper than 0.1 eV were 0.4 eV from measured ones on average, and anion vacancies' 0.6 eV; formation energies were 0.5 eV off for Schottky and Frenkel pairs, nearly all in halides, and a like calculation of neutral oxygen vacancies was 0.8 eV off."}}, "run_times": {"this_property": ["Our DFT code, r²SCAN single point, 2 runs (80 atoms): 17 s (12 k-points) and 28 s (48 k-points) on 16 vCPUs (AMD EPYC).", "Our DFT code, r²SCAN single point with band energies, 3 runs (80 atoms): from 13 s (30 k-points, bands at 4 k-points) to 34 s (12 k-points, bands at 22 k-points) on 16 vCPUs (AMD EPYC), summing to 66 s.", "Our DFT code, HSE06 single point with band energies (80 atoms, 8 k-points, bands at 1 k-point): 3.0 min on 32 vCPUs (AMD EPYC).", "Our DFT code, r²SCAN DFPT Γ-point phonons, permittivity and Born charges with their ground state (80 atoms, 12 k-points, further k-points of its own for the field's response): 3.4 min on 16 vCPUs (AMD EPYC).", "pydefect, finite-size charge corrections, 31 runs: 2 to 4 s each on 4 vCPUs, summing to 84 s.", "Its runs, timed or not, include those on the perfect crystal, and any on an element, but not those behind its hull of competing phases."]}}